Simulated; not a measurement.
{"formula": "CdTe", "space_group": "F-43m", "property": "the optical frequencies, with the atoms that move in each", "method": {"name": "lattice dynamics at Γ, starting from the crystal as relaxed in HSE06+D3", "program": "our DFT code", "run_in": "HSE06+D3", "as_run": ["Our DFT code calculated the vibrations at Γ by perturbation theory in HSE06+D3, for the relaxed crystal."], "in_general": "The harmonic frequencies at the zone centre of the primitive cell are calculated in the ground state's own method and magnetic order, for a metal or an insulator. They leave out the longitudinal shift, anharmonicity and the rest of the zone, so they can't show that a crystal is stable. Against 15 or more crystals' measurements, r²SCAN's and HSE06's highest frequency was typically 2 or 3% off, more if soft. Our DFT code gives the force constants, or VASP the forces on displaced atoms, from which our own scripts take them. The scripts impose the crystal's symmetry and the acoustic sum rule, and find the modes."}, "notes": ["Our DFT code calculated the vibrations at Γ by perturbation theory in HSE06+D3, for the relaxed crystal."], "values": {"lowest_optical_vibration_at_Γ_in_cm⁻¹": 150, "highest_vibration_at_Γ_without_the_longitudinal_shift_in_cm⁻¹": 150}, "structure": {"cell": {"a": 6.447}, "sites": [["Cd", "4a", 0, 0, 0], ["Te", "4c", 0.25, 0.25, 0.25]], "relaxed_in": "HSE06+D3", "starting_structure": "a measured one from the Crystallography Open Database"}, "notes_on_the_results": {"notes": ["Optical vibrations at Γ in cm⁻¹: 150 (×3). Its kinetic energy is 53% Cd and 47% Te. In a polar crystal these are the transverse frequencies.", "Each element's frequency in cm⁻¹, if one of its atoms moved in every primitive cell, all in step, with the other atoms held, as a root mean square over sites and directions: Cd 109 and Te 103. The root mean square of all the frequencies at Γ, with the three acoustic ones as zero, is 106 cm⁻¹."]}, "run_times": {"this_calculation": ["Our DFT code, HSE06+D3 DFPT Γ-point phonons with their ground state (2 atoms, 7×7×7 k-mesh): 54 s on 16 vCPUs (Intel Xeon)."]}}